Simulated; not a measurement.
{"formula": "CsGdTe2", "space_group": "R-3m", "property": "magnetic ordering temperature, exchange couplings and magnons", "method": {"name": "r²SCAN+rVV10 fit to collinear orders' energies, with a classical Monte Carlo", "program": "The DFT code and UppASD 6.0.2", "known_error": "Our tests had too few crystals with such spins to give its error."}, "notes": ["These values belong to the calculated collinear order, which may well not be the real one, and another order would have others.", "The couplings are from the energies of collinear orders, with the relaxed crystal held. 14 runs were made, in cells of up to 16 atoms. The k-meshes have 15 to 32 points.", "The model leaves out anisotropy, which can hold a collinear order against a small gain.", "The Curie–Weiss temperature is much rougher than an ordering temperature, and can have the wrong sign where couplings compete.", "A coupling's neighbours are the number of such pairs that an atom of its first site has, on average.", "With the same couplings, quantum spins S would have mean-field and Curie–Weiss temperatures (S + 1)/S times as large as these classical ones.", "The model leaves out the spins' dipolar energy, which matters where they order at a few kelvin.", "The values leave out spin–orbit coupling.", "The remaining notes are on the crystal's structure and ground state.", "The gap in r²SCAN+rVV10 is typically 20 to 30% too narrow, by our tests.", "With spin–orbit coupling a gap in r²SCAN+rVV10 is usually too narrow, so it needn't be nearer the real one than the gap without.", "r²SCAN+rVV10 can choose the wrong magnetic order, or give one to a crystal that really has none."], "caution": "Some of these results are doubtful; see the notes after them.", "values": {"neel_temperature_K": null, "mean_field_temperature_K": null, "curie_weiss_temperature_K": -8.5, "model_keeps_the_order": false, "magnon_bandwidth_meV": null, "mean_spins_with_what_they_induce_μB": {"Gd": 7.0}, "chief_couplings": [{"pair": "Gd–Gd", "distance_Å": 4.54, "neighbours": 6, "spins": "67% opposed", "J_meV": -0.29}, {"pair": "Gd–Gd", "distance_Å": 9.08, "neighbours": 6, "spins": "parallel", "J_meV": -0.05}, {"pair": "Gd–Gd", "distance_Å": 9.24, "neighbours": 6, "spins": "33% opposed", "J_meV": -0.02}]}, "structure": {"cell": {"a": 4.541, "c": 26.573}, "sites": [["Cs", "3a", 0, 0, 0], ["Gd", "3b", 0, 0, 0.5], ["Te", "6c", 0, 0, 0.2309]], "relaxed_in": "r²SCAN+rVV10", "starting_structure": "a calculated one from the Alexandria database"}, "ground_state": {"method": "r²SCAN+rVV10", "program": "dft", "energy_above_hull_meV_per_atom": 0, "magnetic_order": "antiferromagnetic"}, "notes_on_the_results": {"notes": ["They are fitted to E = −Σ J e·e over pairs of unit vectors, so a positive J favours parallel spins. There are 4 couplings, out to 9.2 Å, which take in those of longer bonds. Of the couplings, 1 is too small to tell from none, and taken as none. The fit misses the energies by 0.03 meV per spin, where those energies span 1.5 meV per spin. So large a misfit could hide weak couplings that matter, so the results are rough. One of the orders lies 0.26 meV per spin below the calculated order.", "All of one atom's couplings add up to: Gd +0.22 meV. In such a sum each counts as positive where it favours this order. In the model, parallel spins lie 1.2 meV per spin above this order, with the structure held.", "Cooled in UppASD, the model ends in a spiral or canted state, 0.41 meV per spin below this order. That gain is 78.8% of the cooled state's energy. In that state the Gd–Gd pairs at 4.54 Å that are parallel in this order have a mean cosine of −0.50, and the Gd–Gd pairs at 4.54 Å that are opposed in this order have a mean cosine of −0.50.", "In a classical Monte Carlo (UppASD) the cooled state orders at 1.6 K, against 4.0 K in mean field. Since that state isn't the collinear order that was calculated, neither of its temperatures is given as a value. In one direction its order has next to no stiffness, since its layers or chains are hardly coupled or since couplings cancel, and a lone layer or chain of such spins never quite orders. So the Monte Carlo's figure is only an estimate: the temperature at which the order spreads across the finite sample that was simulated, or across one of its layers. Whether and where the real crystal orders would depend on its anisotropy and on quantum fluctuations, which are left out."]}, "run_times": {"this_property": ["r²SCAN+rVV10 single point, 8 runs (spin-polarised): from 17 s (8 atoms, 30 k-points) to 27 s (16 atoms, 15 k-points) on 4 vCPUs, summing to 2.8 min.", "r²SCAN+rVV10 single point, 6 runs (16 atoms, spin-polarised): from 6 s (16 k-points) to 20 s (24 k-points) on 16 vCPUs, summing to 60 s.", "UppASD, classical Heisenberg Monte Carlo temperature scan with the model's ground state (2 spins and 18 couplings per cell, supercells of some thousands of spins): 31 s on 16 vCPUs (AMD EPYC).", "Together these used 35 vCPU-minutes."]}}